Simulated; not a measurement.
{"formula": "AgAl5Te8", "space_group": "P-42m", "property": "Seebeck coefficient against doping and temperature", "of": {"carriers": "holes"}, "method": {"name": "Boltzmann equation at a constant relaxation time, on HSE06's bands with spin–orbit coupling, as our own script fitted them to its levels and r²SCAN's", "program": "The DFT code and BoltzTraP2 26.3.1", "known_error": "In our only tests with gaps over 1 eV in r²SCAN, on three oxides and TiCoSb, whose gaps reach 2.2 eV, it fell short of all 14 measured coefficients, typically by a third. Our checks add no k-points between the lines that a note describes, so a value can occasionally be off by several times what they show, above all where many bands cross near an edge, as in a supercell."}, "notes": ["Each mass is that of one parabolic band with as many holes and the same conductivity or Seebeck coefficient.", "While one sign of carrier conducts, the coefficient depends on how the relaxation time changes with energy, and not on its length. The second set of values has scattering in proportion to the density of states, which in doped crystals missed measurements by more, nearly always falling short, and sometimes had the wrong sign.", "The highest power factor is sought among the dopings of 10¹⁷ to 10²¹ per cm³ that give the coefficient the carriers' own sign, and leave the Fermi level within 0.5 eV of the gap.", "Doping only moves the Fermi level in the static crystal's bands, which is crude at 10²¹ per cm³. Phonon drag and polarons are left out, and whether the crystal can be so doped or so heated isn't calculated.", "The remaining notes are on the crystal's structure and ground state.", "r²SCAN+rVV10 puts Cu's and Ag's filled d levels too high, so such a compound's gap is typically 0.6 to 1.1 eV too narrow, and can close."], "caution": "Some of these results are doubtful; see the notes after them.", "structure": {"cell": {"a": 5.94, "c": 12.338}, "sites": [["Ag", "1a", 0, 0, 0], ["Al", "1b", 0.5, 0.5, 0.5], ["Al", "4m", 0, 0.5, 0.2516], ["Te", "4n", 0.2329, 0.2329, 0.3871], ["Te", "4n", 0.2696, 0.2696, 0.8716]], "relaxed_in": "r²SCAN+rVV10", "starting_structure": "a calculated one, made by putting other elements into a structure from the Materials Project or the Crystallography Open Database and relaxing it with the learned potential PET-OMat"}, "values": {"net_doping_per_cm3": [1e+18, 1e+19, 1e+20, 1e+21], "seebeck_coefficient_microvolt_per_K": {"300 K": [620, 422, 228, 66], "600 K": [692, 494, 296, 108], "900 K": [726, 528, 330, 133]}, "seebeck_coefficient_with_scattering_by_density_of_states_microvolt_per_K": {"300 K": [571, 375, 194, 45], "600 K": [662, 464, 270, 106], "900 K": [714, 516, 320, 141]}, "seebeck_coefficient_by_axis_microvolt_per_K": {"a": {"300 K": [620, 422, 228, 65], "600 K": [692, 493, 296, 107], "900 K": [726, 528, 330, 133]}, "c": {"300 K": [null, null, null, 119], "600 K": [null, null, null, 125], "900 K": [753, 558, 357, 129]}}, "conductivity_over_relaxation_time_1e18_per_ohm_m_s": {"300 K": [0.032, 0.32, 3.3, 34], "600 K": [0.033, 0.33, 3.3, 32], "900 K": [0.032, 0.32, 3.2, 30]}, "conductivity_over_relaxation_time_by_axis_1e18_per_ohm_m_s": {"a": {"300 K": [0.047, 0.48, 4.9, 50], "600 K": [0.049, 0.49, 4.9, 47], "900 K": [0.047, 0.47, 4.7, 45]}, "c": {"300 K": [null, null, null, 1.7], "600 K": [null, null, null, 1.6], "900 K": [0.0013, 0.013, 0.13, 1.5]}}, "undoped_seebeck_coefficient_microvolt_per_K": {"900 K": -266}, "undoped_seebeck_coefficient_with_scattering_by_density_of_states_microvolt_per_K": {"900 K": -574}, "undoped_seebeck_coefficient_by_axis_microvolt_per_K": {"a": {"900 K": -140}, "c": {"900 K": -999}}, "undoped_conductivity_over_relaxation_time_1e18_per_ohm_m_s": {"900 K": 0.0006}, "undoped_conductivity_over_relaxation_time_by_axis_1e18_per_ohm_m_s": {"a": {"900 K": 0.00077}, "c": {"900 K": 0.00026}}, "undoped_carriers_of_each_sign_per_cm3": {"900 K": 7000000000000000.0}, "fermi_level_below_the_valence_band_top_eV": {"300 K": [-0.11, -0.05, 0.01, 0.15], "600 K": [-0.29, -0.17, -0.04, 0.14], "900 K": [-0.47, -0.3, -0.11, 0.12]}, "conductivity_mass_in_electron_masses": {"300 K": [0.88, 0.88, 0.86, 0.84], "600 K": [0.86, 0.86, 0.86, 0.88], "900 K": [0.89, 0.89, 0.89, 0.93]}, "seebeck_mass_in_electron_masses": {"300 K": [2.7, 2.7, 2.6, 2.3], "600 K": [2.3, 2.3, 2.3, 2.0], "900 K": [2.0, 2.0, 2.0, 1.7]}, "highest_power_factor_over_relaxation_time_1e10_W_per_m_K2_s": {"300 K": 20, "600 K": 43, "900 K": 58}, "doping_at_that_power_factor_per_cm3": {"300 K": 3e+20, "600 K": 5e+20, "900 K": 6e+20}, "seebeck_coefficient_at_that_power_factor_microvolt_per_K": {"300 K": 148, "600 K": 165, "900 K": 175}, "gap_of_these_bands_eV": 1.63}, "ground_state": {"method": "r²SCAN+rVV10", "program": "dft", "energy_above_hull_meV_per_atom": 8, "magnetic_order": "none"}, "notes_on_the_results": {"notes": ["The bands are r²SCAN's, corrected by a fit to HSE06's own levels at 34 k-points. Near the edges the fit misses a point that is left out of it by about 4 meV, on average.", "The bands have a gap of 1.63 eV, against a gap of 1.29 eV in r²SCAN with spin–orbit coupling.", "The sums count the calculated bands' states within 1.2 eV of the band edges, with BoltzTraP2's limit on the Fermi function's argument (fd._FD_XMAX) set to 60. For the second set, our script finds the mean squared velocity at each energy in bins of 0.005 meV, on up to eight randomly shifted k-meshes.", "BoltzTraP2 interpolated the bands from 595 k-points that symmetry leaves distinct, and misses further points near the edges by about 2 meV. The crystal's lattice planes lie up to 12.3 Å apart, so each k-point near a band edge was put on a line of 16 across the zone, at right angles to those planes. As a check, the sums were repeated with lines of half as many, and with a Fourier series that is smoother from one line to the next, each time with other random shifts. That changes the given tables of Seebeck coefficients and conductivities by 5% or less, with a coefficient's size taken as at least 86 μV/K and at most 500. Any that it changes by over 5%, or doesn't give, is null, as is an axis's coefficient wherever its conductivity is. So is any mass or power factor that rests on one, or itself changes by over 10%, or whose best doping isn't settled. The values along an axis are null wherever it conducts under 2% as well as the best, since the fit's errors of a few meV can exceed the bands' own dispersion along it.", "The undoped values hang on the gap, and the coefficient above all on the assumption that electrons and holes have the same relaxation time. At 900 K they hold only for a perfect crystal, since a real one's defects can outnumber so few carriers. At 300 and 600 K so few carriers cross the gap that they aren't given.", "The values without an axis are for grains of all orientations side by side. It can conduct under 5% as well along c as it does at best, so the coefficient there is of little use.", "The remaining notes are on the crystal's structure and ground state.", "Another structure of this formula, one built by analogy with a form of AgIn₅Te₈, in space group C2, lies 6 meV per atom below the crystal."]}, "run_times": {"this_property": ["r²SCAN single point, 2 runs (14 atoms): 16 s (32 k-points) and 29 s (100 k-points) on 4 vCPUs (AMD EPYC).", "r²SCAN single point with band energies, 2 runs (14 atoms, 32 k-points): 21 s (bands at 9 k-points) and 31 s (bands at 25 k-points) on 4 vCPUs (AMD EPYC).", "r²SCAN+SOC single point with band energies, 5 runs (14 atoms, 32 k-points): from 16 s (bands at 18 k-points) to 1.8 min (bands at 84 k-points) on 16 vCPUs, summing to 4.1 min.", "Gaussian-process model of a hybrid's correction to the bands, 3 runs: 2 to 3 s each on 4 vCPUs (AMD EPYC), summing to 8 s.", "HSE06+SOC single point with band energies, 2 runs (14 atoms, 8 k-points, light settings): 2.4 min (bands at 18 k-points) and 3.5 min (bands at 12 k-points) on 32 vCPUs.", "r²SCAN+SOC single point with band energies, 5 runs (14 atoms, 32 k-points, bands at 75 k-points): 1.9 to 9.6 min each on 16 vCPUs (Intel Xeon), summing to 23 min.", "BoltzTraP2, band interpolation and Boltzmann transport, 3 runs (14 atoms, 24 bands): from 12 s to 15 s (both of those: 595 irreducible k-points) on 4 vCPUs (Intel Xeon), summing to 39 s.", "Together these used 11 vCPU-hours."]}}